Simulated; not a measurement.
{"formula": "Ag3Sb", "space_group": "Pmm2", "property": "phonon-limited electrical resistivity", "method": {"name": "Harmonic phonons and their coupling to the electrons by linear response in PBEsol, with spin–orbit coupling, and then the Boltzmann equation, whose result our own script scales to the converged plasma energy", "program": "dft", "known_error": "In our tests on 16 heavy metals it gave 0.6 to 1.3 times the measured resistivities, and typically 0.85 times."}, "notes": ["The mesh of phonons stands for a supercell 11 Å wide. The electrons' smearing of 0.4 eV, with which the phonons were calculated, can hide a weak charge-density wave. For the sums over the Fermi surface, the phonons and their coupling were interpolated onto a much denser mesh.", "The resistivity that is given without an axis is the inverse of the conductivity's mean over directions, the mean free path is a mean too, and the plasma energy a root mean square.", "In our tests on 19 superconductors, which were without spin–orbit coupling, λ in PBEsol missed the value inferred from experiment by a factor of 1.4 on average.", "It's in PBEsol since we don't run r²SCAN's linear response with spin–orbit coupling.", "The remaining notes are on the crystal's structure and ground state.", "A real form can lie above another if it is made at high pressure or temperature. DFT can also misrank two forms, as r²SCAN puts rutile above anatase, and hcp Co above bcc."], "caution": "Some of these results are doubtful; see the notes after them.", "values": {"resistivity_300K_microohm_cm": 19, "resistivity_by_axis_300K_microohm_cm": {"a": 18, "b": 15, "c": 25}, "resistivity_rise_300K_percent_per_K": 0.34, "resistivity_77K_microohm_cm": 4.2, "resistivity_of_8nm_wire_along_best_of_three_axes_300K_microohm_cm": 25, "current_weighted_mean_free_path_300K_nm": 7.1, "drude_lifetime_300K_fs": 6.6, "electronic_thermal_conductivity_by_wiedemann_franz_300K_W_per_m_K": 40, "plasma_energy_eV": 6.3, "plasma_energy_by_axis_eV": {"a": 6.7, "b": 6.8, "c": 5.5}, "root_mean_square_fermi_speed_1e6_m_per_s": 1.01, "states_of_both_spins_at_fermi_level_per_eV_per_atom": 0.28, "electron_phonon_coupling_lambda": 0.62, "transport_electron_phonon_coupling": 0.64, "phonon_energy_below_which_half_of_the_transport_coupling_lies_meV": 6.4, "phonon_energy_below_which_half_of_the_resistivity_at_77K_lies_meV": 5.9}, "measured": ["Measured on Ag3Sb (phase not stated): resistivity 108 μΩ cm."], "structure": {"cell": {"a": 3.261, "b": 4.681, "c": 5.165}, "sites": [["Ag", "1a", 0, 0, 0], ["Ag", "1b", 0, 0.5, 0.329], ["Ag", "1c", 0.5, 0, 0.4712], ["Sb", "1d", 0.5, 0.5, 0.82]], "relaxed_in": "r²SCAN", "starting_structure": "a calculated one from the Materials Project"}, "ground_state": {"method": "r²SCAN", "program": "dft", "energy_above_hull_meV_per_atom": 115, "magnetic_order": "none"}, "notes_on_the_results": {"notes": ["A separate calculation in r²SCAN, without spin–orbit coupling, found an imaginary harmonic phonon, of 5.2i meV. So the crystal may distort, or its softest phonons may depend much on the method or the meshes, and these values may be well off.", "The values aren't for the structure given, but for the one to which it relaxes again in PBEsol without spin–orbit coupling, where its volume is 4.3% smaller and its cell's proportions change by 2%.", "In μΩ cm, the resistivity is 1207 times the transport coupling, λ_tr, over the square of the plasma energy in eV, times 0.99 for how fully 300 K excites the phonons, and times 0.98 for the rest: the current favours the states that scatter least, and the bands change within kT of the Fermi level. The rise with temperature and the value at 77 K are by Ziman's formula, which at 77 K lay 10 to 80% above the full Boltzmann equation in our tests.", "The wire is a square one along b, the best of three directions at right angles, whose walls scatter every electron diffusely. Wires in other directions may differ: in our two tests on cubic metals, they gave up to 7% more in NiAl, and about twice as much in ReO₃.", "The mean free path isn't scaled to the converged plasma energy, and its convergence with the mesh for the Fermi surface wasn't checked. With an eighth of the points on the mesh for the Fermi surface, the resistivity comes out 2% lower, and changes by up to 2% along single directions, and the wire's differs by 1%. The full mesh's density of states is within 3% of the converged one. The phonons' own mesh wasn't refined.", "The remaining notes are on the crystal's structure and ground state.", "Another structure of this formula, a measured one (COD 1510041) in space group Pmmn, lies 70 meV per atom below the crystal."]}, "run_times": {"this_property": ["PBEsol single point (4 atoms, 120 k-points): 4 s on 4 vCPUs (AMD EPYC).", "PBEsol relaxation (4 atoms, 480 k-points, 9 steps): 16 s on 4 vCPUs (AMD EPYC).", "PBEsol relaxation (4 atoms, 2,700 k-points, 6 steps): 20 s on 16 vCPUs (AMD EPYC).", "PBEsol+SOC DFPT electron–phonon coupling with its ground state, Boltzmann resistivity and Eliashberg equations (4 atoms, 432 k-points, 16-point q-mesh, 8,192-point fine k- and q-mesh): 25 min on 60 vCPUs (Intel Xeon).", "Together these used 25 vCPU-hours."]}}